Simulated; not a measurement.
{"formula": "SnGe2TeSe2", "space_group": "Cmc2_1", "property": "one free layer's structure and bands, and the energy to peel it off the crystal", "method": {"name": "r²SCAN+rVV10, with HSE06 for the gap that is marked so", "program": "dft", "known_error": "In our tests its exfoliation energies lay within the wide scatter of measurements for three crystals and 35% under the one measurement for a fourth, the gaps of 11 monolayers were on average a fifth narrower than tunnelling spectra give on a substrate (which itself narrows them), and the ionisation energies of three dichalcogenides were within 0.15 eV of the usual values on a substrate, so that with the narrow gaps their affinities came out 0.4 to 0.6 eV too large, while wide-gap BN's ionisation energy was 1.5 eV too small. Those tests were all without HSE06."}, "notes": ["Here k is in the reciprocal vectors of the layer's cell.", "The layer's other figures leave out spin–orbit coupling.", "The layer was relaxed with about 14 Å of vacuum between its images, keeping its symmetry, and wasn't tested for distortions or unstable vibrations. Its cell is converged to about 0.3% by its stress, with any steps made between relaxations in fixed cells.", "The space group and the ground state are the bulk crystal's, as are the sizes of the errors in the later notes, though their warnings about the method hold for the layer too.", "The remaining notes are on the crystal's structure and ground state.", "Without spin–orbit coupling, a narrow gap in r²SCAN+rVV10 of a compound of Sb, Te, Hg or Tl can be too wide as well as too narrow."], "caution": "Some of these results are doubtful; see the notes after them.", "values": {"exfoliation_energy_meV_per_Å2": 27.4, "exfoliation_energy_meV_per_atom": 86, "exfoliation_energy_without_relaxing_the_layer_meV_per_Å2": 33.6, "layer_band_gap_eV": 0.89, "layer_gap_is_direct": null, "layer_least_direct_gap_eV": 0.95, "layer_least_direct_gap_at": "a point near k = (0.46, 0.5)", "layer_band_gap_hse06_eV": 1.09, "layer_band_gap_with_spin_orbit_eV": 0.83, "layer_ionisation_energy_eV": 4.79, "layer_electron_affinity_eV": 3.9, "layer_magnetic_order": "none", "layer_thickness_between_outermost_nuclei_Å": 5.74, "layer_strain_when_freed_percent": {"least": 0.8, "greatest": 1.7}, "layer_spacing_in_the_crystal_Å": 8.81, "shortest_contact_between_layers_Å": 2.98}, "structure": {"free_layer": {"layer_group_in_its_standard_setting": "pb2_1m", "cell": {"a": 6.152, "b": 6.252, "gamma": 90.0}, "columns": ["element", "x", "y", "height_Å"], "atoms": [["Sn", 0.0031, 0.2433, 0.0], ["Sn", 0.5031, 0.7567, 0.0], ["Ge", 0.0564, 0.805, -2.854], ["Ge", 0.5564, 0.195, -2.854], ["Ge", 0.0564, 0.805, 2.854], ["Ge", 0.5564, 0.195, 2.854], ["Te", 0.4964, 0.258, 0.0], ["Te", 0.9964, 0.742, 0.0], ["Se", 0.4659, 0.8071, -2.87], ["Se", 0.9659, 0.1929, -2.87], ["Se", 0.4659, 0.8071, 2.87], ["Se", 0.9659, 0.1929, 2.87]], "relaxed_in": "r²SCAN+rVV10"}, "bulk_crystal": {"cell": {"a": 17.612, "b": 6.149, "c": 6.105}, "sites": [["Sn", "4a", 0, 0.2483, 0], ["Ge", "8b", 0.1678, 0.2053, 0.4546], ["Te", "4a", 0, 0.2531, 0.5088], ["Se", "8b", 0.1683, 0.2027, 0.0321]], "relaxed_in": "r²SCAN+rVV10", "starting_structure": "a calculated one from the Alexandria database"}}, "ground_state": {"method": "r²SCAN+rVV10", "program": "dft", "energy_above_hull_meV_per_atom": 86, "magnetic_order": "none"}, "notes_on_the_results": {"notes": ["The layer's gap comes out indirect, with its valence top at a point near k = (0.48, 0.5) and its conduction bottom at a point near k = (0.39, 0.5), but by under 0.1 eV, too little for the method to settle.", "In HSE06, by the DFT code, at the same positions and without spin–orbit coupling, the layer's gap is 1.09 eV, direct or nearly so. The crystal's gap in HSE06 is 0.78 eV.", "In the DFT code's r²SCAN+rVV10, the layer's gap is 0.83 eV with spin–orbit coupling and 0.89 eV without.", "The shortest contact between the crystal's layers is Ge–Se, which may be partly a chemical bond, unlike those in the van der Waals crystals of our tests."]}, "run_times": {"this_property": ["r²SCAN+rVV10 single point, 5 runs (12 atoms): from 18 s (12 k-points, cell with vacuum) to 35 s (5×5×5 k-mesh) on 4 vCPUs (Intel Xeon), summing to 2.2 min.", "r²SCAN+rVV10 single point, 5 runs (12 atoms, 5×5×5 k-mesh): 8 to 21 s each on 16 vCPUs (Intel Xeon), summing to 71 s.", "r²SCAN+rVV10 relaxation in a fixed cell, 4 runs (12 atoms, 25 k-points, cell with vacuum): from 8 s (5 steps) to 19 s (6 steps) on 16 vCPUs, summing to 48 s.", "r²SCAN+rVV10 single point with band energies, 12 runs (12 atoms, cell with vacuum): from 8 s (12 k-points, bands at 14 k-points) to 31 s (12 k-points, bands at 34 k-points) on 16 vCPUs, summing to 4.6 min.", "HSE06 single point with band energies (12 atoms, 18 k-points, bands at 4 k-points): 33 s on 32 vCPUs (Intel Xeon).", "HSE06 single point with band energies (12 atoms, 75 k-points, bands at 7 k-points): 97 s on 16 vCPUs (Intel Xeon).", "r²SCAN+rVV10+SOC single point with band energies (12 atoms, 12 k-points, bands at 17 k-points, cell with vacuum): 24 s on 16 vCPUs (AMD EPYC).", "Together these used 2.7 vCPU-hours."]}}